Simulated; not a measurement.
{"property": "formation energy and charge levels of a defect in a 2D semiconductor or insulator", "host": "monolayer InSe (GaSe type)", "formula": "InSe", "defect": "C on a site of In beside an adatom of H", "symbol": "C_In–H_ad", "series": ["Atoms on a site of In, beside an adatom of H, in monolayer InSe, with what is put in changing", "Monolayers with C on the site of a cation beside H as an adatom, with the host changing"], "method": "Plane-wave PAW DFT in our DFT code, on a free-standing monolayer that repeats only in its plane, with no symmetry and no vibrations. r²SCAN+rVV10 made 117 rough relaxations in a cell of 36 sites at one k-point, from different sites, remade bonds, random moves and net spins, and from the lowest neutral shapes among 120 relaxations in a learned potential. The search had no starts from the learned potential PET-MAD. In 3,051 other cases its starts gave a neutral form over 0.1 eV (4% of a typical gap) below the other first starts' in 1.0%, and such a form of another defect in 2.4%. That test covered only neutral states. r²SCAN+rVV10 relaxed the lowest few at each charge in the main cell of 144 sites at Γ, and HSE06, which has no dispersion here, relaxed the lowest few of those, and each charge's shape at the next. r²SCAN+rVV10 also tried HSE06's lowest. rev-vdW-DF2 relaxed only r²SCAN+rVV10's lowest, or failing that HSE06's. Each of these three functionals has its own lattice, which is held. Forces were brought under 0.025 eV/Å. The charges from −2 to +2 were tried. The screened hybrid is a single point on HSE06's structure. It is r²SCAN with a share of exact exchange that follows the sheet's calculated screening, from 14% at short range to 100% at long range. Spin–orbit coupling is only in the values that name it, which are single points with any moment along the normal. Each listed charge's lowest state in the main cell was tested by our DFT code's search for lower electronic states. A charged cell is corrected to a lone defect by our own form of the dielectric-slab correction (after Komsa and others, Phys. Rev. X 4, 031044), with r²SCAN+rVV10's static polarisabilities and the far atoms' potentials.", "lab_check_and_known_error": "This kind missed its lab check for levels, sites and ionisation energies, and passed it for the type of doping. The levels were measured by tunnelling in Mo and W dichalcogenides on substrates, while these sheets are free, and are themselves uncertain by 0.1 to 0.35 eV. With spin–orbit shifts added, HSE06's one-electron levels missed 21 measured depths by 0.30 eV on average (14% of the gap, against a mark of 10%), mostly by being shallower, and ordered 87% of clearly different pairs rightly. Its charge transition levels missed 12 by 0.29 eV (15%), the screened hybrid's by 0.27 (14%), and both ordered only 55% rightly. HSE06 had the measured type of doping in 24 of 26 cases, and the site, shape or spin in 10 of 14, some of them measured on thicker crystals, and two hosts' ionisation energies missed by 3% on average. Before doubtful measurements were set aside those were 25 of 29, 10 of 15 and, for three hosts, 6%. No formation energy was checked against a measurement. In r²SCAN+rVV10, and mostly in Mo and W dichalcogenides, a cell about twice as large moved formation energies and levels by 0.02 eV on average (under 1% of the mean energy or gap), though a shallow carrier's can move by 0.2. In that functional VASP repeated 49 formation energies to 0.02 eV on average (0.7% of their mean size), and 99 levels to under 0.01 eV (0.3% of the gap). In 59 cases from across this kind, a search with three times the starts found an HSE06 state that was over 0.1 eV lower (4% of a typical gap) at 10 of 195 charges, by up to 0.85 eV, though at none in a Mo or W dichalcogenide.", "definitions": "A defect counts as named while its guests stay near their sites and no other atom leaves its own by most of a bond. Other defects of the same atoms, such as swaps, weren't searched in full. Charge transition levels are thermodynamic, between the lowest shapes and spins found at each charge, and include the weakly screened energy of charging a sheet in vacuum. Of the band gaps, only the screened hybrid's and G₀W₀'s have that energy too, so a level just beyond another method's edge (a negative depth) can be inside a free sheet's gap. The screened hybrid's depths can be a few tenths of an eV too large, as its gap is mostly wider than G₀W₀'s and lacks spin–orbit coupling. A substrate or a dielectric would narrow the gap, and make donors and acceptors shallower. A carrier spreads over the cell if its mean weight on the outer half of the atoms is over 60% of that on all. A charge that is only such a carrier isn't counted, and a method that doesn't hold a charge has no value for its levels. A defect that is positive at mid-gap acts as a donor, and one that is negative as an acceptor, while a neutral one may still be a deep trap. There two charges are given where a level lies within 0.1 eV, and a neutral defect's spread carrier counts as given up. The screening length is 2π times the in-plane polarisability. One-electron levels are Kohn–Sham eigenvalues above that method's valence band, aligned by the far atoms with no charge correction. They're among the ten bands on either side of the last filled one, less those that spread over the cell. Without spin or spin–orbit coupling each holds two electrons. HSE06's solid reservoirs have r²SCAN+rVV10's cells, which are scaled to its own minimum unless they hold layers, chains or molecules. In a limit that is rich in one of the host's elements, the monolayer sets the other's, and no further compound is considered. A method in which the monolayer is unstable against its elements has no such limits. Heights count from the bent sheet, and nearest atoms are in Å from the defect's middle, with z along the normal. Moments are Hirshfeld's. A small v is a vacancy.", "notes": ["In HSE06 and r²SCAN+rVV10 neutral C_In–H_ad is metastable, since the same atoms are lower as another defect, which is described at the end. No barrier between them was calculated, and no other neutral value is of that form.", "C_In–H_ad(-2) fits the model of its charge poorly, so its correction is less sure."], "host_values": {"lattice_constants_Å": {"HSE06": [4.039], "r²SCAN+rVV10": [4.007], "rev-vdW-DF2": [4.049]}, "bonds_in_HSE06_Å": {"In–Se": [2.65], "In–In": [2.8]}, "band_gap_eV": {"HSE06": 2.27, "screened hybrid": 3.18, "r²SCAN+rVV10": 2.07, "rev-vdW-DF2": 1.46, "r²SCAN+rVV10 with spin–orbit coupling": 2.05, "G₀W₀ from r²SCAN, on HSE06's structure": 3.02}, "valence_band_from_the_vacuum_eV": {"HSE06": -6.43, "screened hybrid": -6.95, "r²SCAN+rVV10": -6.27, "rev-vdW-DF2": -6.16, "r²SCAN+rVV10 with spin–orbit coupling": -6.24}, "static_screening_length_in_r²SCAN+rVV10_Å": 40.1, "carriers_trapped_by_the_perfect_sheet": {"about": "In the same cells and methods, the sheet with no defect was searched for a pair of holes or of electrons that traps itself, from joined atoms and broken bonds, and in HSE06 for a single carrier, from a few distortions. A positive depth means that they are lower trapped than in the band, and a negative one that the state is metastable. No barrier to trapping was calculated, and none of this was checked against a measurement.", "states": [{"carriers": "a hole", "structure_in_HSE06": "No bond is made or broken. The largest moment is 0.09 μB, on Se.", "transition": "(+1/0)", "above_the_valence_band_eV": {"HSE06": -0.24, "screened hybrid": 0.2}}, {"carriers": "two holes", "structure_in_HSE06": "One In lies 1.09 Å outwards from a site of In, with 3 Se at 2.52 Å. One In lies 1.09 Å outwards from a site of In, with 3 Se at 2.52 Å. Those two sites are 2.80 Å apart, one above the other.", "transition": "(+2/0)", "above_the_valence_band_eV": {"HSE06": -0.41, "screened hybrid": -0.05, "r²SCAN+rVV10": -0.74}}]}, "formation_energy_eV_per_formula_unit": {"HSE06": -1.29, "r²SCAN+rVV10": -1.2, "rev-vdW-DF2": -0.89}}, "formation_energy_when_neutral_eV": {"caution": "Some of these results are doubtful; see the notes after them.", "from graphite, H₂ gas and solid In (I4/mmm)": {"HSE06": 5.48, "r²SCAN+rVV10": 5.41, "rev-vdW-DF2": 4.95}, "on the two limits": "They are lower bounds, since a guest's own compounds with the host's elements may form first, which can raise them by several eV.", "In-rich, with C from graphite and H from H₂ gas": {"HSE06": 5.48, "r²SCAN+rVV10": 5.41, "rev-vdW-DF2": 4.95}, "Se-rich, with C from graphite and H from H₂ gas": {"HSE06": 4.19, "r²SCAN+rVV10": 4.21, "rev-vdW-DF2": 4.06}, "notes_on_the_results": {"caution": ["At the charge 0 the same atoms were 1.8 eV lower as another defect, in HSE06, which isn't counted."]}}, "energy_to_part_it_into_its_two_neutral_defects_eV": {"HSE06": 1.5, "r²SCAN+rVV10": 1.47, "rev-vdW-DF2": 1.46}, "charge_with_the_Fermi_level_at_mid_gap": {"HSE06": "+1 or 0", "screened hybrid": "+1", "r²SCAN+rVV10": "+1 or 0", "rev-vdW-DF2": "+1 or 0"}, "charges_stable_within_the_gap": {"HSE06": [2, 1, 0], "screened hybrid": [2, 1, 0, -1]}, "charge_transition_levels": [{"transition": "(+2/+1)", "caution": "Some of these results are doubtful; see the notes after them.", "from_the_vacuum_eV": {"HSE06": -5.9, "screened hybrid": -6.16, "r²SCAN+rVV10": -6.01, "rev-vdW-DF2": -5.81, "r²SCAN+rVV10 with spin–orbit coupling": -6.01}, "above_the_valence_band_eV": {"HSE06": 0.53, "screened hybrid": 0.79, "r²SCAN+rVV10": 0.26, "rev-vdW-DF2": 0.34, "r²SCAN+rVV10 with spin–orbit coupling": 0.23}, "below_the_conduction_band_eV": {"HSE06": 1.74, "screened hybrid": 2.39, "r²SCAN+rVV10": 1.81, "rev-vdW-DF2": 1.12, "r²SCAN+rVV10 with spin–orbit coupling": 1.81}, "notes_on_the_results": {"caution": ["At the charge +1 the same atoms were 0.2 eV lower as another defect, in HSE06, which isn't counted."]}}, {"transition": "(+1/0)", "caution": "Some of these results are doubtful; see the notes after them.", "from_the_vacuum_eV": {"HSE06": -5.22, "screened hybrid": -5.22, "r²SCAN+rVV10": -5.28, "rev-vdW-DF2": -5.47, "r²SCAN+rVV10 with spin–orbit coupling": -5.27}, "above_the_valence_band_eV": {"HSE06": 1.22, "screened hybrid": 1.72, "r²SCAN+rVV10": 0.99, "rev-vdW-DF2": 0.69, "r²SCAN+rVV10 with spin–orbit coupling": 0.97}, "below_the_conduction_band_eV": {"HSE06": 1.05, "screened hybrid": 1.46, "r²SCAN+rVV10": 1.08, "rev-vdW-DF2": 0.77, "r²SCAN+rVV10 with spin–orbit coupling": 1.08}, "notes_on_the_results": {"caution": ["At the charge +1 the same atoms were 0.2 eV lower as another defect, in HSE06, which isn't counted. At the charge 0 the same atoms were 1.8 eV lower as another defect, in HSE06, which isn't counted."]}}, {"transition": "(0/-1)", "caution": "Some of these results are doubtful; see the notes after them.", "from_the_vacuum_eV": {"HSE06": -3.95, "screened hybrid": -4.15, "r²SCAN+rVV10": -3.96, "rev-vdW-DF2": -3.87, "r²SCAN+rVV10 with spin–orbit coupling": -3.96}, "above_the_valence_band_eV": {"HSE06": 2.49, "screened hybrid": 2.79, "r²SCAN+rVV10": 2.31, "rev-vdW-DF2": 2.29, "r²SCAN+rVV10 with spin–orbit coupling": 2.28}, "below_the_conduction_band_eV": {"HSE06": -0.22, "screened hybrid": 0.38, "r²SCAN+rVV10": -0.24, "rev-vdW-DF2": -0.83, "r²SCAN+rVV10 with spin–orbit coupling": -0.24}, "notes_on_the_results": {"caution": ["At the charge 0 the same atoms were 1.8 eV lower as another defect, in HSE06, which isn't counted. At the charge -1 the same atoms were 1.6 eV lower as another defect, in r²SCAN+rVV10's rough search, which isn't counted."]}}, {"transition": "(-1/-2)", "caution": "Some of these results are doubtful; see the notes after them.", "from_the_vacuum_eV": {"HSE06": -3.71, "screened hybrid": -3.68, "r²SCAN+rVV10": -3.77, "rev-vdW-DF2": -4.05, "r²SCAN+rVV10 with spin–orbit coupling": -3.76}, "above_the_valence_band_eV": {"HSE06": 2.73, "screened hybrid": 3.27, "r²SCAN+rVV10": 2.5, "rev-vdW-DF2": 2.11, "r²SCAN+rVV10 with spin–orbit coupling": 2.48}, "below_the_conduction_band_eV": {"HSE06": -0.46, "screened hybrid": -0.09, "r²SCAN+rVV10": -0.43, "rev-vdW-DF2": -0.65, "r²SCAN+rVV10 with spin–orbit coupling": -0.43}, "notes_on_the_results": {"caution": ["At the charge -1 the same atoms were 1.6 eV lower as another defect, in r²SCAN+rVV10's rough search, which isn't counted. At the charge -2 the same atoms were 2.5 eV lower as another defect, in r²SCAN+rVV10's rough search, which isn't counted."]}}], "agreement_of_the_methods": "HSE06, r²SCAN+rVV10 and rev-vdW-DF2 agree on the sign of the formation energy from the elements, and span 0.53 eV, or 10% of the largest. HSE06, screened hybrid, r²SCAN+rVV10 and rev-vdW-DF2 agree on its charge at mid-gap, though a level lies close to there. From the vacuum, the 4 functionals' (+2/+1) levels span 0.35 eV, or 15% of HSE06's gap. From the vacuum, the 4 functionals' (+1/0) levels span 0.25 eV, or 11% of HSE06's gap. From the vacuum, the 4 functionals' (0/-1) levels span 0.28 eV, or 12% of HSE06's gap. From the vacuum, the 4 functionals' (-1/-2) levels span 0.37 eV, or 16% of HSE06's gap.", "states": [{"charge": 2, "method": "HSE06", "net_spin_μB": 0, "structure": "One Se lies 1.40 Å inwards and 0.77 Å sideways from a site of Se, with 1 C at 1.97 Å and 3 In at 2.87, 2.92 and 3.07 Å. One Se lies 1.40 Å inwards and 0.78 Å sideways from a site of Se, with 1 C at 1.97 Å and 3 In at 2.87, 2.91 and 3.08 Å. One C lies 0.87 Å outwards and 0.10 Å sideways from a site of In, with 1 H at 1.09 Å and 3 Se at 1.97 (×2) and 1.99 Å. From it, that site's other neighbours are 1 In at 3.52 Å. One H lies 1.86 Å outwards and 0.39 Å sideways from a site of In, with 1 C at 1.09 Å. The sheet bends by 0.2 Å across the cell. The C and the H are 1.08 Å apart.", "Bader_charges_e": ["Se -0.37", "Se -0.37", "C -0.45", "H +0.12"], "one_electron_levels_in_the_gap_eV": {"HSE06": ["2.06: empty, 50% on Se, 46% on In", "2.12: empty, 57% on Se, 40% on In"], "r²SCAN+rVV10 with spin–orbit coupling": ["1.58 (×2): empty", "1.74 (×2): empty", "2.03 (×2): empty"]}, "charge_correction_eV": 2.71, "nearest_atoms": ["Se 1.53 0.06 1.16", "Se -1.52 0.06 1.15", "C 0.00 0.72 2.21", "H 0.00 0.24 3.18", "Se 0.00 2.67 2.65", "In 0.00 0.46 -1.30", "In 4.29 0.84 1.17", "In -4.29 0.84 1.16", "In 1.97 -2.98 1.06", "In -1.97 -2.99 1.05", "In 4.13 0.64 -1.63", "In -4.13 0.64 -1.63", "Se 3.95 -3.89 2.53", "Se -3.95 -3.89 2.52", "Se 0.00 -3.87 2.52", "Se -2.00 -0.52 -2.72", "Se 2.00 -0.52 -2.72", "Se -6.00 -0.53 2.59", "Se 6.00 -0.53 2.59", "In -2.09 4.04 1.42", "In 2.10 4.04 1.43", "Se -4.12 2.94 2.69", "Se 4.12 2.94 2.69"], "next_states_found": [{"higher_by_eV": {"HSE06": 1.08}, "net_spin_μB": 0, "structure": "One C lies 0.30 Å inwards and 0.66 Å sideways from a site of In, with 2 Se at 1.85 Å and 1 In at 2.25 Å. From it, that site's other neighbours are 1 Se at 3.58 Å. One H lies 1.12 Å beyond the sheet's outer plane of atoms, leaning from its nearest atom, with 1 Se at 1.47 Å. Around a taken site of In, Se–Se has closed from 4.04 to 3.05 Å. The sheet bends by 0.2 Å across the cell. The C and the H are 5.00 Å apart."}]}, {"charge": 1, "method": "HSE06", "net_spin_μB": 1, "structure": "One C lies 0.34 Å inwards and 0.69 Å sideways from a site of In, with 2 Se at 1.93 Å and 1 In at 2.19 Å. From it, that site's other neighbours are 1 Se at 3.57 Å. One H lies 1.09 Å beyond the sheet's outer plane of atoms, leaning from its nearest atom, with 1 Se at 1.47 Å. Around a taken site of In, Se–Se has closed from 4.04 to 3.08 Å. The sheet bends by 0.1 Å across the cell. The C and the H are 5.00 Å apart.", "largest_moments_μB": ["C 0.59", "Se 0.08", "Se 0.08"], "Bader_charges_e": ["C -0.76", "H -0.04"], "one_electron_levels_in_the_gap_eV": {"HSE06": ["0.02: up, filled, 57% on Se, 25% on In, 17% on C", "1.94: down, empty, 42% on C, 32% on Se, 26% on In"], "r²SCAN+rVV10 with spin–orbit coupling": ["0.09: filled", "1.55: empty"]}, "charge_correction_eV": 0.69, "nearest_atoms": ["C 1.79 1.03 0.98", "H -1.79 -1.03 3.79", "Se -0.91 -0.53 2.72", "Se 1.33 2.55 2.08", "Se 2.88 -0.12 2.08", "In 1.37 0.79 -1.16", "In -0.89 -2.93 1.47", "In -2.99 0.69 1.48", "Se -2.91 -4.03 2.74", "Se -4.95 -0.50 2.74", "In 3.35 4.21 1.24", "In 5.32 0.80 1.24", "In -0.88 4.08 1.23", "In 3.09 -2.79 1.23"], "next_states_found": [{"higher_by_eV": {"HSE06": 0.17}, "net_spin_μB": 1, "structure": "One Se lies 1.16 Å inwards and 0.62 Å sideways from a site of Se, with 1 C at 1.99 Å and 2 In at 2.79 and 2.83 Å. One Se lies 1.17 Å inwards and 0.62 Å sideways from a site of Se, with 1 C at 1.99 Å and 2 In at 2.79 and 2.83 Å. One C lies 1.07 Å outwards from a site of In, with 1 H at 1.09 Å and 3 Se at 1.99 Å. From it, that site's other neighbours are 1 In at 3.80 Å. One H lies 2.09 Å outwards and 0.40 Å sideways from a site of In, with 1 C at 1.09 Å. The C and the H are 1.09 Å apart."}]}, {"charge": 0, "method": "HSE06", "net_spin_μB": 0, "structure": "One C lies 0.26 Å inwards and 0.31 Å sideways from a site of In, with 2 Se at 1.96 Å and 1 In at 2.15 Å. From it, that site's other neighbours are 1 Se at 3.24 Å. One H lies 1.07 Å beyond the sheet's outer plane of atoms, leaning from its nearest atom, with 1 Se at 1.48 Å. Around a taken site of In, Se–Se has closed from 4.04 to 3.06 Å. The C and the H are 4.72 Å apart.", "Bader_charges_e": ["C -0.86", "H -0.08"], "one_electron_levels_in_the_gap_eV": {"HSE06": ["0.06: filled, 65% on Se, 35% on In", "1.01: filled, 41% on C, 36% on Se, 22% on In"], "r²SCAN+rVV10 with spin–orbit coupling": ["0.05 (×2): filled", "0.97 (×2): filled"]}, "nearest_atoms": ["C 1.68 0.97 1.09", "H -1.68 -0.97 3.77", "Se -0.70 -0.40 2.81", "Se 1.50 2.63 2.11", "Se 3.03 -0.02 2.11", "In 1.64 0.95 -1.06", "In -2.70 0.80 1.47", "In -0.66 -2.74 1.47", "Se -2.68 -3.89 2.72", "Se -4.71 -0.37 2.72", "In 5.42 0.87 1.29", "In 3.46 4.26 1.29", "In -0.61 4.15 1.27", "In 3.29 -2.60 1.26"], "next_states_found": [{"higher_by_eV": {"HSE06": 0.05}, "net_spin_μB": 0, "structure": "One C lies 0.45 Å inwards and 1.12 Å sideways from a site of In, with 2 Se at 1.98 Å and 1 In at 2.14 Å. From it, that site's other neighbours are 1 Se at 3.89 Å. One H lies 1.06 Å beyond the sheet's outer plane of atoms, leaning from its nearest atom, with 1 Se at 1.47 Å. Around a taken site of In, Se–Se has closed from 4.04 to 3.10 Å. The C and the H are 5.27 Å apart."}, {"higher_by_eV": {"HSE06": 0.75}, "net_spin_μB": 2, "structure": "One C lies 0.74 Å inwards and 0.82 Å sideways from a site of In, with 1 Se at 1.84 Å and 1 In at 2.14 Å. From it, that site's other neighbours are 2 Se at 3.39 and 3.62 Å. One H lies 1.08 Å beyond the sheet's outer plane of atoms, leaning from its nearest atom, with 1 Se at 1.47 Å. The sheet bends by 0.2 Å across the cell. The C and the H are 4.83 Å apart."}]}, {"charge": -1, "method": "HSE06", "net_spin_μB": 1, "structure": "One In lies 0.14 Å inwards and 1.10 Å sideways from a site of In, with 1 C at 2.29 Å, 2 Se at 2.55 and 2.71 Å and 1 In at 2.79 Å. From it, that site's other neighbours are 1 Se at 3.57 Å. One C lies 0.74 Å inwards and 1.27 Å sideways from a site of In, with 1 Se at 1.90 Å and 2 In at 2.16 and 2.29 Å. From it, that site's other neighbours are 2 Se at 3.59 and 4.12 Å. One H lies 1.04 Å beyond the sheet's outer plane of atoms, leaning from its nearest atom, with 1 Se at 1.47 Å. The two sites are 4.03 Å apart, in one plane of atoms. The sheet bends by 0.2 Å across the cell. The C and the H are 5.55 Å apart.", "largest_moments_μB": ["C 0.63", "Se 0.09", "Se 0.05"], "Bader_charges_e": ["In +0.93", "C -0.95", "H -0.06"], "one_electron_levels_in_the_gap_eV": {"HSE06": ["0.04: up, filled, 65% on Se, 32% on In", "0.10: up, filled, 64% on Se, 35% on In", "0.19: up, filled, 59% on Se, 37% on In, 5% on C", "0.30: up, filled, 73% on Se, 15% on In, 12% on C", "0.56 (×2): up, filled, 60% on Se, 22% on In, 19% on C", "0.09 (×2): down, filled, 65% on Se, 34% on In", "0.22: down, filled, 61% on Se, 35% on In", "0.42: down, filled, 89% on Se, 10% on In", "0.64: down, filled, 55% on Se, 30% on In, 14% on C"], "r²SCAN+rVV10 with spin–orbit coupling": ["0.05 (×2): filled", "0.19: filled", "0.22: filled", "0.39: filled", "0.54: filled", "0.61: filled", "0.70: filled", "0.74: filled"]}, "charge_correction_eV": 0.66, "nearest_atoms": ["In 2.74 0.33 1.29", "C 0.66 1.04 0.63", "H -3.17 -1.50 3.74", "Se -2.26 -1.02 2.69", "Se -0.14 2.15 1.95", "In -0.05 0.38 -1.30", "Se 1.89 -1.24 3.12", "Se 5.75 -0.99 2.68", "In 3.80 0.10 -1.27", "Se 3.66 2.51 2.60", "In -4.33 0.15 1.41", "In 1.86 3.82 1.25", "In -2.20 -3.47 1.51", "Se -6.31 -1.03 2.69", "Se -4.28 -4.56 2.73", "In 1.83 3.71 -1.55", "In 1.85 -3.29 1.64", "Se -0.19 2.56 -2.84", "In -2.27 3.58 1.13", "In 5.76 3.53 1.38", "In 7.76 0.05 1.50", "In 5.82 -3.28 1.56", "Se 1.74 -1.06 -2.58"]}, {"charge": -2, "method": "HSE06", "net_spin_μB": 0, "structure": "One In lies 0.28 Å inwards and 1.21 Å sideways from a site of In, with 1 C at 2.27 Å, 2 Se at 2.56 and 2.74 Å and 1 In at 2.79 Å. From it, that site's other neighbours are 1 Se at 3.80 Å. One C lies 0.23 Å from the sheet's middle plane, bridging two atoms, with 1 Se at 1.95 Å and 3 In at 2.16, 2.27 and 2.38 Å. One H lies 1.00 Å beyond the sheet's outer plane of atoms, leaning from its nearest atom, with 1 Se at 1.47 Å. A site of In is empty, and around it Se–Se is 3.91, 3.94 and 4.06 Å, against 4.04 Å in the perfect sheet. The two sites are 4.04 Å apart, in one plane of atoms. The sheet bends by 0.2 Å across the cell. The C and the H are 6.17 Å apart.", "Bader_charges_e": ["In +0.93", "C -1.14", "H -0.07"], "one_electron_levels_in_the_gap_eV": {"HSE06": ["0.07: filled, 65% on Se, 34% on In", "0.12: filled, 64% on Se, 35% on In", "0.23: filled, 63% on Se, 30% on In, 6% on C", "0.30: filled, 66% on Se, 32% on In", "0.46: filled, 87% on Se, 12% on In", "0.76: filled, 52% on Se, 37% on In, 11% on C", "1.08: filled, 42% on Se, 30% on In, 28% on C"], "r²SCAN+rVV10 with spin–orbit coupling": ["0.08 (×2): filled", "0.14 (×2): filled", "0.26 (×2): filled", "0.33 (×2): filled", "0.60 (×2): filled", "0.80 (×2): filled", "1.14 (×2): filled"]}, "charge_correction_eV": 2.68, "nearest_atoms": ["In 1.88 0.32 1.10", "C 0.09 1.32 0.13", "H -4.02 -1.67 3.63", "Se -3.03 -1.14 2.69", "Se -0.87 1.97 1.69", "In -0.80 0.25 -1.53", "In 0.87 3.12 -1.21", "Se 1.02 -1.26 2.93", "Se 5.01 -1.11 2.70", "Se 2.87 2.36 2.63", "In 3.08 -0.08 -1.38", "In -5.05 0.07 1.34", "In -2.95 -3.55 1.45", "In 1.06 3.93 1.48", "Se -7.04 -1.11 2.63", "Se -5.03 -4.65 2.68", "Se -1.03 2.46 -3.07", "In 1.08 -3.34 1.52", "In -2.94 3.50 1.02", "In 4.94 3.41 1.43", "In 6.98 -0.06 1.49", "In 5.06 -3.36 1.51", "Se 1.03 -1.21 -2.77"]}], "lowest_neutral_shapes_of_the_search": [{"method": "r²SCAN+rVV10, roughly, in the small cell", "above_the_lowest_eV": 0.0, "net_spin_μB": 0, "structure": "One C lies 0.40 Å inwards and 1.22 Å sideways from a site of In, with 2 Se at 2.01 Å and 1 In at 2.17 Å. From it, that site's other neighbours are 1 Se at 3.70 Å. One H lies 1.02 Å beyond the sheet's outer plane of atoms, leaning from its nearest atom, with 1 Se at 1.47 Å. Around a taken site of In, Se–Se has closed from 4.01 to 3.17 Å. The C and the H are 4.95 Å apart."}, {"method": "r²SCAN+rVV10, roughly, in the small cell", "above_the_lowest_eV": 0.08, "net_spin_μB": 0, "structure": "One C lies 0.24 Å inwards and 0.29 Å sideways from a site of In, with 2 Se at 1.97 Å and 1 In at 2.15 Å. From it, that site's other neighbours are 1 Se at 3.16 Å. One H lies 1.12 Å beyond the sheet's outer plane of atoms, leaning from its nearest atom, with 1 Se at 1.48 Å. Around a taken site of In, Se–Se has closed from 4.01 to 3.09 Å. The C and the H are 4.64 Å apart."}, {"method": "r²SCAN+rVV10, roughly, in the small cell", "above_the_lowest_eV": 0.16, "net_spin_μB": 0, "structure": "One C lies 1.50 Å outwards from a site of In, with 1 H at 1.09 Å and 3 Se at 2.02 and 2.04 (×2) Å. From it, that site's other neighbours are 1 In at 3.70 Å. One H lies 2.59 Å outwards from a site of In, with 1 C at 1.09 Å. Around a taken site of In, Se–Se has closed from 4.01 to 3.46 Å (×2). The C and the H are 1.09 Å apart."}, {"method": "r²SCAN+rVV10, roughly, in the small cell", "above_the_lowest_eV": 0.67, "net_spin_μB": 0, "structure": "One C lies 0.35 Å inwards and 1.32 Å sideways from a site of In, with 2 Se at 2.04 Å and 2 In at 2.20 and 2.44 Å. From it, that site's other neighbours are 1 Se at 3.64 Å. One H lies 0.95 Å beyond the sheet's outer plane of atoms, leaning from its nearest atom, with 1 Se at 1.47 Å. Around a taken site of In, Se–Se has closed from 4.01 to 3.18 Å and Se–Se has closed from 4.01 to 3.36 Å. The C and the H are 4.94 Å apart."}], "the_same_neutral_atoms_as_another_defect": {"lower_by_eV": {"HSE06": 1.84, "r²SCAN+rVV10": 1.74}, "method": "HSE06", "net_spin_μB": 0, "structure": "One C lies 0.29 Å inwards and 0.44 Å sideways from a site of In, with 1 H at 1.10 Å, 2 Se at 2.00 Å and 1 In at 2.23 Å. From it, that site's other neighbours are 1 Se at 3.52 Å. One H lies 0.61 Å sideways from a site of In, with 1 C at 1.10 Å. Around a taken site of In, Se–Se has closed from 4.04 to 3.14 Å. The sheet bends by 0.2 Å across the cell. The C and the H are 1.09 Å apart."}, "run_times": ["r²SCAN+rVV10 single point in our DFT code (36 atoms): 12 s on 4 vCPUs (AMD EPYC).", "r²SCAN+rVV10 rough relaxations of the search, up to eight in turn, in our DFT code, 21 runs (37 atoms): 84 to 1,600 s each on 4 vCPUs (AMD EPYC 9755).", "relaxations with a learned potential, and not DFT (37 atoms): 6 s on one shared H100.", "r²SCAN+rVV10 single point in our DFT code, 5 runs (144 to 145 atoms): 93 to 258 s each on 16 vCPUs (AMD EPYC, AMD EPYC 9755).", "r²SCAN+rVV10 relaxation in our DFT code, 11 runs (145 atoms): 361 to 1,083 s each on 16 vCPUs (AMD EPYC 9755, Intel Xeon 6975P-C).", "r²SCAN+rVV10 relaxation in our DFT code, in which at least one calculation stopped for want of memory, 4 runs (145 atoms): 233 to 344 s each on 16 vCPUs (AMD EPYC 9755).", "r²SCAN+rVV10 relaxation in our DFT code, 4 runs (145 atoms): 21 to 30 s each on one H100.", "HSE06 single point in our DFT code (144 atoms): 19 s on one H100.", "HSE06 relaxation in our DFT code, 21 runs (145 atoms): 24 to 56 s each on one H100.", "r²SCAN+rVV10 search for a lower electronic state in our DFT code, in which at least one calculation stopped for want of memory, 7 runs (145 atoms): 215 to 493 s each on 16 vCPUs (AMD EPYC 9755).", "r²SCAN+rVV10 search for a lower electronic state in our DFT code, 7 runs (145 atoms): 18 to 28 s each on one H100.", "HSE06 search for a lower electronic state in our DFT code, 7 runs (145 atoms): 69 to 115 s each on one H100.", "screened hybrid single point in our DFT code (144 atoms): 60 s on one H200.", "screened hybrid single point with a search for a lower electronic state in our DFT code, 5 runs (145 atoms): 94 to 246 s each on one H100.", "rev-vdW-DF2 single point in our DFT code (144 atoms): 96 s on 16 vCPUs (AMD EPYC).", "rev-vdW-DF2 relaxation with a search for a lower electronic state in our DFT code, 5 runs (145 atoms): 517 to 1,280 s each on 16 vCPUs (AMD EPYC 9755).", "r²SCAN+rVV10 spin–orbit single point in our DFT code (144 atoms): 19 s on one H200.", "r²SCAN+rVV10 spin–orbit single point with a search for a lower electronic state in our DFT code, 5 runs (145 atoms): 22 to 73 s each on one H100.", "r²SCAN+rVV10 single point in our DFT code, in which at least one calculation stopped for want of memory, 2 runs (145 atoms): 246 to 256 s each on 16 vCPUs (AMD EPYC 9755).", "r²SCAN+rVV10 single point in our DFT code, 2 runs (145 atoms): 15 s each on one H100."]}